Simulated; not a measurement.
{"formula": "MgSn(AsO4)2", "space_group": "C2/m", "property": "Bader charges", "method": {"name": "r²SCAN, with Bader's analysis of the density", "program": "our DFT code", "known_error": "In our tests on over 100 crystals, our DFT code's and VASP's mean charges of an element differed by 0.01 e in the median, and by about 0.3 e at most, in perchlorates, where our DFT code's match a calculation with all the electrons."}, "notes": ["Sites are numbered by element in the order of the structure's list, and are given only where an element's atoms differ by 0.05 e or more.", "A Bader charge is not an oxidation state: in a salt it's usually smaller, and in an alloy it also counts how the atoms share the space.", "Our own script averages the atoms' charges, and gives any maximum of the density on a bond between two like atoms of a non-metal or metalloid to those atoms.", "The values leave out spin–orbit coupling.", "The remaining notes are on the crystal's structure and ground state.", "The gap in r²SCAN is typically 20 to 30% too narrow, by our tests."], "values": {"mean_charges_e": {"Mg": 1.78, "Sn": 2.66, "As": 2.86, "O": -1.27}, "charges_of_unlike_sites_e": {"O1": -1.26, "O2": -1.23, "O3": -1.3}, "mean_basin_volumes_Å3": {"Mg": 4.9, "Sn": 9.8, "As": 7.7, "O": 14.6}}, "structure": {"cell": {"a": 8.145, "b": 5.498, "c": 6.575, "beta": 91.11}, "sites": [["Mg", "2a", 0, 0, 0], ["Sn", "2c", 0, 0, 0.5], ["As", "4i", 0.35, 0, 0.2505], ["O", "4i", 0.2416, 0, 0.0391], ["O", "4i", 0.246, 0, 0.4702], ["O", "8j", 0.0246, 0.2474, 0.7403]], "relaxed_in": "r²SCAN", "starting_structure": "a calculated one, made by putting other elements into a structure from the Materials Project or the Crystallography Open Database and relaxing it with the learned potential PET-OMat"}, "ground_state": {"method": "r²SCAN", "program": "our DFT code", "energy_above_hull_meV_per_atom": 31, "magnetic_order": "none"}, "run_times": {"this_property": ["Our DFT code, r²SCAN single point with Bader charges (12 atoms, 288 k-points): 15 s on 4 vCPUs (AMD EPYC)."]}}